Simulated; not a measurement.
{"formula": "Sc2Ni2Au", "space_group": "P4/mbm", "property": "relaxed structure and formation energy", "method": {"name": "r²SCAN", "program": "our DFT code", "known_error": "On alloys and other crystals with few anions or none in our tests, it missed measured formation enthalpies by 0.05 eV per atom and volumes by 1.5% on average. Its competing phases and elements may have used any of our builds. Put on one zero, their energies agreed within 0.13 meV per atom in nine of ten, but about one magnetic run in fifty ended in another state."}, "notes": ["A learned potential took the relaxation's first steps, and DFT finished it. No distortion of lower symmetry was looked for, except any that an order of spins or orbitals brings, so the crystal may be unstable against one.", "The values with spin–orbit coupling rest on a further run, with no atom moved. All the others leave it out. In our tests on six compounds, our DFT code and VASP differed by 0.01 eV per atom on average in the coupling's effect on the formation energy.", "The hull is built from a list of measured and predicted phases of these elements, in the same method. Most of those were relaxed by a learned potential and then loosely by DFT, which in a few left the potential's cell as it was.", "In our tests the cohesive energies of 22 transition metals missed by 0.4 eV per atom on average, and a compound carries its elements' errors in proportion.", "The states at the Fermi level are averaged over about 0.1 eV.", "The formation energy is relative to hcp Sc (ferromagnetic in r²SCAN, unlike the real metal; the moments lower that metal by about 40 meV per Sc atom), ferromagnetic fcc Ni and fcc Au.", "Our list of phases has no other structure of this formula, so none was compared."], "values": {"formation_energy_eV_per_atom": -0.584, "energy_above_hull_meV_per_atom": 53, "cohesive_energy_eV_per_atom": 4.74, "band_gap_eV": 0.0, "states_at_fermi_level_per_eV_per_atom": 0.72, "unenhanced_sommerfeld_coefficient_mJ_per_K2_per_mol_of_atoms": 1.69, "density_g_per_cm3": 8.4, "volume_Å3_per_atom": 15.98, "magnetic_order": "none", "formation_energy_with_spin_orbit_eV_per_atom": -0.597, "band_gap_with_spin_orbit_eV": 0.0, "states_at_fermi_level_with_spin_orbit_per_eV_per_atom": 0.7, "dimensions_of_bonding": 3, "is_polar": false, "nearest_neighbours_Å": {"Ni–Ni": 2.41, "Sc–Ni": 2.59, "Ni–Au": 2.74}, "neighbours": {"Sc": "6 Ni (2 at 2.59 and 4 at 2.68 Å), 4 Au at 3.05 Å and 3 Sc (2 at 3.34 and 1 at 3.42 Å)", "Ni": "1 Ni at 2.41 Å, 6 Sc (2 at 2.59 and 4 at 2.68 Å) and 2 Au at 2.74 Å", "Au": "4 Ni at 2.74 Å, 8 Sc at 3.05 Å and 2 Au at 3.34 Å"}, "lowest_mixture_of_other_formulas": [{"formula": "ScNi2", "space_group": "Fd-3m", "share_of_atoms": 0.6, "formation_energy_eV_per_atom": -0.488, "structure_is_from": "the Materials Project"}, {"formula": "ScAu", "space_group": "Cmcm", "share_of_atoms": 0.4, "formation_energy_eV_per_atom": -0.86, "structure_is_by_analogy": true}], "energy_above_that_mixture_meV_per_atom": 53}, "structure": {"cell": {"a": 6.912, "c": 3.344}, "sites": [["Sc", "4g", 0.1747, 0.6747, 0], ["Ni", "4h", 0.3767, 0.8767, 0.5], ["Au", "2b", 0, 0, 0.5]], "relaxed_in": "r²SCAN", "before_relaxation": {"source": "a calculated one from the Alexandria database", "space_group": "P4/mbm", "cell": {"a": 6.966, "c": 3.383}, "sites": [["Sc", "4g", 0.174, 0.674, 0], ["Ni", "4h", 0.3763, 0.8763, 0.5], ["Au", "2b", 0, 0, 0.5]]}}, "notes_on_the_results": {"notes": ["The ScAu in the mixture lies 5 meV per atom below a measured form, which is in space group Pm-3m (COD 1510291).", "No lower state came from starting with parallel or opposed spins."]}, "run_times": {"relaxation_and_ground_state": ["The learned potential PET-OMat, first guess at the structure, which DFT may not use (10 atoms): 12 s on 4 vCPUs (AMD EPYC).", "Our DFT code, r²SCAN single point, 10 runs: from 11 s (10 atoms, 192 k-points, light settings) to 36 s (20 atoms, 96 k-points, spin-polarised, light settings) on 4 vCPUs (AMD EPYC), summing to 3.7 min.", "Our DFT code, r²SCAN single point (20 atoms, 96 k-points, spin-polarised, light settings): 16 s on 16 vCPUs (AMD EPYC).", "Our DFT code, r²SCAN relaxation (10 atoms, 224 k-points, 4 steps): 20 s on 4 vCPUs (AMD EPYC).", "Our DFT code, r²SCAN relaxation (10 atoms, 500 k-points, 4 steps): 12 s on 16 vCPUs (AMD EPYC).", "Our DFT code, r²SCAN single point with band energies (10 atoms, 256 k-points, bands at 158 k-points): 8 s on 16 vCPUs (AMD EPYC).", "Our DFT code, r²SCAN single point with density of states (10 atoms, 108 k-points, 864-point k-mesh for the density of states): 20 s on 4 vCPUs (AMD EPYC).", "Our DFT code, r²SCAN+SOC single point with density of states (10 atoms, 108 k-points, 864-point k-mesh for the density of states): 26 s on 16 vCPUs (AMD EPYC).", "Together these used 35 vCPU-minutes."]}}